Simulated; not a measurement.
{"step": "SiH2Br* → SiH2* + Br*", "face": "tetragonal WSi₂(112)", "about": "Part of a network of reactions for the thermal atomic layer deposition of WSi2 on itself. The slab was cut from the crystal at rev-vdW-DF2's lattice (a = 3.226, c = 7.858 Å), and is 8.4 Å thick, with its lowest 57% of atoms held and Si outermost. In rev-vdW-DF2 it had the lowest surface energy of 19 endings of 9 low-index faces that aren't polar, each in its smallest cell, at chemical potentials midway between those of the film's equilibria with its two neighbouring solids. In rev-vdW-DF2's tests of this slab with Cl, CO and an adatom, a finer k-mesh than the energies' moved an energy of adsorption by up to 0.005 eV (0.3%), a wider cell (where the site was the same) by 0.04 eV (2.4%), and more held layers by 0.09 eV (5.5%), where the percentages are of those energies' mean size. Its outer atoms shift off their symmetric places, in patterns that lie within 0.02 eV a cell of one another. The film is taken to be this form of the crystal, though it may grow in another, or be amorphous.", "method": "Plane-wave PAW DFT in our DFT code. rev-vdW-DF2 made the structures and vibrations, from starts that learned potentials proposed, and r²SCAN+rVV10, optB88-vdW and RPBE are single points on those structures. optB88-vdW is close kin to rev-vdW-DF2, so their agreement shows little, and RPBE has no dispersion, so it binds large fragments too weakly. A star marks what is adsorbed. Each fragment is alone in its cell on a clean face, where a film that grows is crowded and rough. Energies are electronic, with no zero-point energy unless they say so. The slab is W24Si60, with its lowest 48 atoms held, in a cell of 1.24 nm² by 25 Å, with a dipole correction. Its k-mesh is 2×2 shifted for structures and 3×3 for energies, which are extrapolated from a Gaussian smearing of 0.2 eV. Each energy had a search for lower electronic states. rev-vdW-DF2's also tested for a magnet, and the other methods have spin only where it found one. Wavenumbers are with the slab held still, so by the reduced mass the stretch of a bond to one of its atoms is too low, by up to about half where that atom is much the lighter. Reactants and products are each at their lowest found, and apart, from runs that aren't among those timed here. Atoms count as bonded within 1.22 times the sum of their covalent radii plus 0.1 Å, and hollows of different stacking aren't told apart.", "search": "The learned potential PET-MAD began 18 scans and 40 guesses with the bonds half made, and refined the lowest, which it also tried at 24 other places. Another learned potential climbed from 32 copies of the lowest tops. DFT tried 2 of the lowest paths, and a lower one may exist. Moves between sites and conformers are taken to be faster than the step. One calculator jumped between all these structures, which is the likely cause of any warning on its trajectory's energy.", "known_errors": ["Against 15 barriers of small molecules on Ru, Rh, Ir and NiAl, derived from measurements (three are those of functionals that match molecular beams, one of them RPBE), the mean absolute error was 0.41 eV (46% of the mean size) in rev-vdW-DF2, 0.50 (55%) in r²SCAN+rVV10, 0.35 (39%) in optB88-vdW and 0.16 (18%) in RPBE. On average rev-vdW-DF2 put the 7 from the gas 0.56 eV (77%) too low, the 5 splittings on the surface 0.29 eV (31%) too low and the 3 recombinations 0.28 eV (22%) too high. In rev-vdW-DF2, 29 differences between them of over 0.2 eV (0.87 on average) were 58% off, and 86% had the right sign. So rev-vdW-DF2 missed our pass mark (0.2 eV and 25%, with differences under 50% off and 85% right in sign). RPBE met it. Trends between faces are barely tested. No measured case had a halogen, a precursor or a large ligand, or was on Mo or a silicide.", "A random 162 steps were searched again on PET-MAD alone, about three times as hard and from another seed. In rev-vdW-DF2 its top was over 0.1 eV lower (about 14% of a typical barrier) in 24, and that much higher in 11. Only 10 of the lower ones were converged saddles that lead to the products, and those were at most 0.5 eV lower.", "As a test of the program alone, VASP made r²SCAN+rVV10 single points on the same structures for 1099 steps of smaller fragments without spin. Its barriers differed from our DFT code's by a mean 0.004 eV (0.6% of their mean size), and by at most 0.03."], "outcome": "The top is a saddle that was converged on DFT's forces, with a negative curvature along its mode. DFT relaxations from its two sides gave the structures before and after it. Those could stop at 0.05 eV/Å, so either may be a shelf and no true minimum.", "top_above_the_reactants_eV": {"r²SCAN+rVV10": 0.46, "optB88-vdW": 0.46, "RPBE": 0.5}, "reaction_energy_eV": {"rev-vdW-DF2": -0.54, "r²SCAN+rVV10": -0.65, "optB88-vdW": -0.46, "RPBE": -0.42, "range": "0.23 eV, 44% of their mean size (0.19 eV without RPBE)", "signs": "agree"}, "rates": {"about": "By transition-state theory, at kT/h over the highest in free energy of the top and the two sides, with no tunnelling, diffusion or count of equivalent paths. Where two fragments meet, a constant is per site, and is to be multiplied by both coverages. The adsorbate's atoms vibrate harmonically on a rigid slab, with imaginary modes and those under 50 cm⁻¹ raised to that, which understates the entropy of what is loosely bound.", "°C": [200, 300, 400], "forward": {"rev-vdW-DF2_zero_point_change_to_the_top_eV": -0.02, "rev-vdW-DF2_prefactor_over_the_top_at_300_°C_per_s": "1.5e+12", "log10_rate_constant_per_s": {"rev-vdW-DF2": [8.0, 8.8, 9.3], "r²SCAN+rVV10": [7.5, 8.3, 8.9], "optB88-vdW": [7.5, 8.4, 8.9], "RPBE": [7.1, 8.0, 8.7], "range": [0.9, 0.8, 0.6], "range_without_RPBE": [0.5, 0.5, 0.4]}}, "backward": {"rev-vdW-DF2_zero_point_change_to_the_top_eV": 0.0, "rev-vdW-DF2_prefactor_over_the_top_at_300_°C_per_s": "2.4e+12", "log10_rate_constant_per_s": {"rev-vdW-DF2": [2.3, 4.1, 5.3], "r²SCAN+rVV10": [0.6, 2.6, 4.1], "optB88-vdW": [2.6, 4.3, 5.5], "RPBE": [2.7, 4.4, 5.6], "range": [2.1, 1.8, 1.5], "range_without_RPBE": [2.0, 1.7, 1.4]}}}, "in_rev-vdW-DF2": {"apart": {"SiH2Br*": "Si to 1 Si", "Br*": "Br to 1 Si", "SiH2*": "Si to 1 Si and 1 W"}, "along_the_path": {"before": {"eV_against_the_top_on_the_structures_mesh": -0.45, "parting_Si1–Br4_Å": 2.26, "bonded": "Si to 1 Si"}, "top": {"eV_against_the_top_on_the_structures_mesh": 0.0, "parting_Si1–Br4_Å": 2.56, "bonded": "Si to 2 Si; Br to 1 Si"}, "after": {"eV_against_the_top_on_the_structures_mesh": -0.7, "parting_Si1–Br4_Å": 3.69, "bonded": "Si to 2 Si; Br to 1 Si"}}, "at_the_top": {"bonds_to_the_slab_Å": {"Si1–Si(s)": [2.35, 2.9], "Br4–Si(s)": [2.54]}, "own_bonds_Å": {"Si1–H2": 1.5, "Si1–H3": 1.5, "Si1–Br4": 2.56}, "bader_charge_e": -0.28, "bader_charges_e": {"Si1": 1.52, "H2": -0.63, "H3": -0.63, "Br4": -0.54}, "work_function_eV": {"clean": 4.63, "with_it": 4.53}, "largest_move_of_a_slab_atom_Å": 0.17, "wavenumbers_cm-1": "42i 45 78 112 181 256 389 607 700 862 2094 2136", "structure_Å": "Si1 0.00 0.00 2.10; H2 0.51 0.82 3.25; H3 -1.03 -0.97 2.58; Br4 2.01 -1.55 2.42; Si(s) -0.15 -1.25 -0.51; Si(s) -0.66 1.14 0.16; Si(s) 2.53 -2.06 -0.01"}}, "run_times": ["a search for a fragment's poses with the learned potential PET-MAD (88 atoms): 192 s on 16 vCPUs (Intel Xeon).", "a search for a step's saddles with the learned potential PET-MAD (88 atoms): 639 s on 16 vCPUs (AMD EPYC).", "rev-vdW-DF2 search for a saddle and its ends in our DFT code, with the learned potential PET-MAD choosing the steps (88 atoms): 497 s on 16 vCPUs (AMD EPYC).", "rev-vdW-DF2 relaxation of a slab in our DFT code (84 atoms): 26 s on 16 vCPUs (AMD EPYC).", "rev-vdW-DF2 single point on a slab in our DFT code, with a search for lower electronic states, 3 runs (84 to 88 atoms): 16 to 411 s each on 16 vCPUs (AMD EPYC).", "r²SCAN+rVV10 single point on a slab in our DFT code, with a search for lower electronic states, 2 runs (84 to 88 atoms): 82 to 91 s each on 16 vCPUs (AMD EPYC).", "optB88-vdW single point on a slab in our DFT code, with a search for lower electronic states, 2 runs (84 to 88 atoms): 29 to 53 s each on 16 vCPUs (AMD EPYC).", "RPBE single point on a slab in our DFT code, with a search for lower electronic states, 2 runs (84 to 88 atoms): 19 to 116 s each on 16 vCPUs (AMD EPYC, Intel Xeon).", "searches for saddles and their ends with a learned potential, and not DFT (88 atoms): 18 s on one shared H100.", "rev-vdW-DF2 force constants of an adsorbate by finite differences in our DFT code (88 atoms): 263 s on 16 vCPUs (AMD EPYC)."]}